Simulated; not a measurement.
{"material": "amorphous SiO₂/largely crystalline HfO₂ with an oxide layer of 75% Tb and 25% Y", "family": "dipole layers between amorphous silica and largely crystalline hafnia", "design": {"dopant": "Tb", "codopant": "Y", "share": 25}, "added_cations_1e14_per_cm2": {"Tb": 5.44, "Y": 1.81}, "method": "Learned potentials made this structure. NEP89 quenched the two films, and PET-MAD relaxed them, and then, with every mass set to 25 u, melted the middle of the stack at 5000 K, held it at 3200 K for 4.5 ps, cooled it to 1400 K in 9 ps and then to 100 K, and relaxed it. r²SCAN in our DFT code at 500 eV (PAW, Γ point, dipole correction) then relaxed it for up to 12 steps, towards 0.12 eV/Å. Atoms tagged 0 stayed where the potentials put them, and those tagged 2 moved as one body. The undoped stacks' and crystalline oxides' values were calculated beforehand in our DFT code, with the same PAW files. A threshold shift is the vacuum step of a blank, which is the same stack with a layer of HfO₂, less this stack's. The learned potential is poor for open 4f shells, so it melted Y in place of Tb, and only the DFT relaxation tells the two apart. There Tb is trivalent, with its 4f electrons held in the core, so their levels are left out of the gap.", "check_against_measurements": "This method missed its check: for six elements, differences between mean shifts were 0.32 V off, where 0.25 was allowed and predicting no change gives 0.44. That supports a large change's direction, and not its size. The other quantities are unchecked. No measured shift was compared for Tb. Measured with Y alone, in other stacks: −0.14 V for 0.1 nm of its oxide, and −0.22 V for 0.7 nm (Zheng et al., IEEE Transactions on Electron Devices, 2022).", "limits": "There is no silicon channel, gate metal or fixed charge, and the layer was put at the interface by hand. The potentials have no explicit long-range electrostatics. PET-MAD's energies favour large dipoles more than r²SCAN's do, so it probably exaggerates differences between layers. The slab's free faces can set its gap. The melt's height is fixed by an assumed volume for each oxide, which the added thickness mostly repeats.", "note": "This is one small glass. Its step scatters from glass to glass by 0.6 to 1.2 V, depending on the layer, so only the mean of many is a prediction. A state's shares are as our DFT code divides it among the atoms, and another division would give other shares.", "caution": "Some of these results are doubtful; see the notes after them.", "zero_of_the_shifts": "The blank only adds HfO₂ to HfO₂, which should shift nothing, yet its vacuum step lies 0.26 ± 0.05 V from that of the stack with no layer, for an unknown cause. So the zero of these shifts is unsure by about that much, and those from the blank were mostly more negative than the measured ones.", "threshold_shift_of_all_cells_V": {"mean": -0.45, "standard_error": 0.07, "cells": 126, "mean_from_the_stack_with_no_layer": -0.193}, "r2SCAN": {"vacuum_step_hafnia_less_silica_eV": -1.901, "slab_gap_eV": 3.706, "highest_filled_state_shares": {"O": 0.93, "Si": 0.01, "Hf": 0.02, "Tb": 0.04, "Y": 0.0}, "lowest_empty_state_shares": {"O": 0.4, "Si": 0.0, "Hf": 0.6, "Tb": 0.0, "Y": 0.0}, "threshold_shift_V": 0.357, "largest_force_left_eV_per_angstrom": 0.24, "dopants": {"Tb": {"effective_coordination_number": 5.34, "oxygen_bond_angstrom": 2.274, "share_of_its_oxygens_on_Si": 0.48, "share_of_its_oxygens_on_Hf": 0.56}, "Y": {"effective_coordination_number": 5.88, "oxygen_bond_angstrom": 2.225, "share_of_its_oxygens_on_Si": 0.2, "share_of_its_oxygens_on_Hf": 0.7}}, "Si_O_Si_bridges": 40, "oxygens_on_one_Si": 16, "O_O_bonds": 0}, "structure_from_the_learned_potentials": {"cell_angstrom": [10.5, 10.5, 29.0], "elements": "O Si Si Si O O O Si O O O O O O O Si O O Si Si O O Si O O Si O O Si O Si O Si O Si O O O Si O O O O O Si Si O O O Si O O O O Si O O Si O O O O O Si O Si O Si Si Si O O O O O Hf O Hf O O Hf Hf Hf Hf Hf O O O Hf O O O O Hf O Hf O O O O O O O O O O O O O Hf O Hf Hf O Hf Hf O O O O Hf Hf O O O Hf O O Hf O Hf Hf Hf O O O Hf O O O O Hf O O O O Tb O Y O Tb O Tb O Tb O Tb O O Tb O O O Y", "tags": "11101010011010101100010010001110100001111110111101101010100001010011101011112111111121212122222122121222122212212221111121112221112222112212212111111111111111111111", "positions_angstrom": [[9.297, 7.916, 13.453], [6.368, 8.968, 10.474], [8.674, 7.334, 12.048], [6.634, 8.382, 7.435], [5.521, 1.271, 13.011], [3.826, 2.789, 8.75], [7.991, 5.989, 12.642], [9.465, 2.589, 8.203], [0.504, 2.255, 7.739], [3.239, 7.392, 14.188], [9.807, 7.005, 10.967], [0.215, 10.23, 7.696], [5.854, 5.048, 11.468], [9.564, 5.928, 6.015], [4.974, 8.262, 10.763], [0.152, 10.073, 6.061], [0.246, 3.922, 11.604], [4.698, 10.443, 15.185], [8.408, 1.641, 5.766], [4.251, 2.934, 7.21], [5.741, 6.997, 7.437], [10.235, 0.503, 17.328], [5.97, 5.375, 7.358], [7.142, 5.053, 6.294], [6.415, 0.052, 10.911], [5.689, 0.572, 6.028], [8.088, 7.968, 6.892], [10.138, 7.206, 8.326], [9.325, 3.235, 11.126], [1.04, 5.49, 9.69], [6.62, 4.197, 10.31], [8.391, 1.663, 7.401], [3.02, 2.214, 10.027], [6.766, 9.087, 8.877], [2.854, 0.858, 6.074], [1.548, 0.157, 5.402], [4.211, 0.313, 5.358], [9.456, 2.298, 9.795], [0.427, 7.037, 9.754], [5.676, 6.464, 13.691], [2.567, 3.479, 10.919], [6.775, 4.005, 13.858], [1.669, 1.27, 9.834], [4.683, 4.481, 6.911], [6.563, 5.32, 12.92], [10.473, 10.446, 15.784], [6.654, 5.545, 17.877], [6.218, 2.642, 10.625], [3.076, 2.492, 6.149], [5.566, 1.329, 11.33], [1.556, 8.092, 10.165], [6.43, 4.784, 8.793], [8.201, 4.29, 10.67], [9.149, 4.119, 7.806], [4.552, 6.689, 14.817], [2.651, 0.53, 7.684], [10.025, 1.003, 14.61], [9.586, 7.378, 6.792], [9.504, 0.503, 5.367], [8.792, 3.213, 5.367], [6.974, 1.133, 5.177], [4.019, 1.284, 10.877], [6.045, 9.573, 6.522], [4.095, 0.566, 13.763], [5.433, 1.809, 7.064], [8.686, 4.574, 6.312], [7.584, 8.295, 11.345], [8.71, 7.976, 14.982], [1.594, 4.811, 11.061], [1.196, 0.878, 8.318], [9.066, 2.325, 12.444], [10.424, 8.464, 5.895], [6.827, 2.902, 18.126], [1.385, 6.962, 16.326], [1.323, 2.844, 20.115], [8.418, 6.749, 18.112], [10.076, 1.473, 22.008], [1.402, 1.76, 18.344], [3.012, 5.758, 18.204], [8.274, 8.118, 20.141], [2.568, 8.388, 15.88], [10.026, 4.212, 19.746], [9.97, 9.425, 19.677], [6.69, 9.356, 19.638], [6.576, 5.252, 23.396], [1.34, 8.099, 20.121], [4.827, 9.204, 23.761], [3.057, 1.83, 13.987], [4.827, 7.836, 22.29], [8.334, 0.137, 19.27], [3.071, 4.002, 21.81], [6.576, 6.72, 22.002], [10.079, 4.001, 21.813], [10.075, 5.25, 23.399], [3.074, 1.472, 22.005], [8.394, 1.636, 17.771], [4.823, 3.955, 23.761], [1.328, 9.201, 23.762], [4.767, 7.798, 16.087], [10.075, 6.72, 22.006], [4.801, 8.448, 20.006], [1.328, 3.954, 23.773], [1.325, 1.143, 23.823], [8.326, 1.147, 23.822], [8.438, 3.072, 15.936], [8.322, 6.399, 23.82], [6.583, 3.999, 21.813], [4.827, 1.145, 23.815], [4.93, 5.372, 19.904], [4.826, 2.586, 22.289], [6.583, 9.249, 21.807], [6.157, 9.59, 16.258], [1.325, 7.835, 22.287], [1.324, 6.397, 23.82], [8.326, 7.838, 22.288], [1.274, 6.784, 18.39], [8.358, 5.454, 19.75], [10.038, 8.06, 18.251], [9.972, 2.875, 18.211], [3.022, 3.152, 18.134], [10.076, 10.498, 23.393], [2.839, 9.492, 19.662], [1.538, 10.035, 15.624], [5.015, 2.673, 16.133], [3.077, 6.721, 22.006], [6.578, 0.001, 23.392], [10.078, 9.25, 21.806], [8.334, 2.92, 20.235], [6.659, 4.214, 19.72], [8.62, 6.639, 15.964], [1.325, 2.588, 22.297], [8.328, 2.59, 22.295], [3.075, 10.497, 23.392], [8.331, 3.955, 23.772], [5.79, 10.421, 18.191], [10.159, 5.468, 17.945], [3.075, 5.25, 23.397], [6.579, 1.472, 22.002], [1.046, 0.122, 19.724], [4.827, 6.397, 23.823], [8.329, 9.204, 23.763], [3.1, 4.368, 19.726], [3.075, 9.249, 21.805], [1.252, 5.378, 19.948], [7.224, 8.633, 14.933], [3.4, 9.908, 12.921], [3.075, 3.448, 15.583], [4.431, 5.29, 15.615], [6.455, 4.216, 16.111], [4.895, 2.826, 20.147], [10.336, 4.12, 16.148], [7.501, 0.632, 16.197], [3.079, 7.974, 11.745], [1.309, 2.521, 16.483], [7.822, 1.845, 14.198], [2.308, 5.881, 11.967], [4.844, 6.867, 18.283], [1.11, 3.943, 14.4], [3.092, 0.547, 18.457], [0.922, 2.247, 13.269], [6.88, 8.197, 17.925], [9.647, 9.068, 15.708], [2.847, 8.369, 17.979], [4.816, 1.862, 18.138]]}, "structure_after_r2SCAN": {"cell_angstrom": [10.5, 10.5, 29.0], "elements": "O Si Si Si O O O Si O O O O O O O Si O O Si Si O O Si O O Si O O Si O Si O Si O Si O O O Si O O O O O Si Si O O O Si O O O O Si O O Si O O O O O Si O Si O Si Si Si O O O O O Hf O Hf O O Hf Hf Hf Hf Hf O O O Hf O O O O Hf O Hf O O O O O O O O O O O O O Hf O Hf Hf O Hf Hf O O O O Hf Hf O O O Hf O O Hf O Hf Hf Hf O O O Hf O O O O Hf O O O O Tb O Y O Tb O Tb O Tb O Tb O O Tb O O O Y", "tags": "11101010011010101100010010001110100001111110111101101010100001010011101011112111111121212122222122121222122212212221111121112221112222112212212111111111111111111111", "positions_angstrom": [[9.316, 8.358, 13.31], [6.394, 9.166, 10.46], [8.768, 7.609, 11.966], [6.634, 8.382, 7.435], [5.427, 1.411, 12.998], [3.826, 2.789, 8.75], [8.112, 6.271, 12.606], [9.465, 2.589, 8.203], [0.504, 2.255, 7.739], [3.215, 7.684, 13.889], [9.929, 7.21, 10.952], [0.215, 10.23, 7.696], [5.926, 5.432, 11.314], [9.564, 5.928, 6.015], [4.981, 8.554, 10.855], [0.152, 10.073, 6.061], [0.29, 4.051, 11.523], [4.44, 11.057, 15.317], [8.408, 1.641, 5.766], [4.251, 2.934, 7.21], [5.741, 6.997, 7.437], [10.094, 1.028, 17.256], [5.97, 5.375, 7.358], [7.142, 5.053, 6.294], [6.464, 0.27, 10.841], [5.689, 0.572, 6.028], [8.088, 7.968, 6.892], [10.138, 7.206, 8.326], [9.355, 3.382, 11.08], [1.089, 5.592, 9.634], [6.64, 4.355, 10.324], [8.391, 1.663, 7.401], [2.992, 2.255, 10.021], [6.766, 9.087, 8.877], [2.854, 0.858, 6.074], [1.548, 0.157, 5.402], [4.211, 0.313, 5.358], [9.434, 2.369, 9.802], [0.492, 7.132, 9.695], [5.774, 6.86, 13.561], [2.606, 3.577, 10.844], [6.709, 4.363, 13.638], [1.66, 1.294, 9.83], [4.683, 4.481, 6.911], [6.617, 5.706, 12.756], [10.284, 10.932, 15.71], [6.604, 6.223, 17.604], [6.138, 2.866, 10.771], [3.076, 2.492, 6.149], [5.532, 1.468, 11.323], [1.619, 8.224, 9.99], [6.43, 4.784, 8.793], [8.224, 4.441, 10.646], [9.149, 4.119, 7.806], [4.568, 7.2, 14.582], [2.651, 0.53, 7.684], [9.698, 1.446, 14.601], [9.586, 7.378, 6.792], [9.504, 0.503, 5.367], [8.792, 3.213, 5.367], [6.974, 1.133, 5.177], [3.989, 1.318, 10.883], [6.045, 9.573, 6.522], [3.955, 1.014, 13.8], [5.433, 1.809, 7.064], [8.686, 4.574, 6.312], [7.632, 8.493, 11.265], [8.582, 8.544, 14.755], [1.656, 4.908, 10.992], [1.196, 0.878, 8.318], [9.042, 2.565, 12.426], [10.424, 8.464, 5.895], [6.659, 3.606, 17.765], [1.376, 7.784, 15.897], [1.286, 3.543, 19.703], [8.363, 7.422, 17.851], [10.001, 2.178, 21.591], [1.328, 2.388, 17.935], [2.901, 6.384, 17.782], [8.217, 8.764, 19.736], [2.632, 9.163, 15.336], [10.026, 4.948, 19.347], [9.919, 10.184, 19.244], [6.607, 10.002, 19.308], [6.501, 5.957, 22.98], [1.323, 8.808, 19.689], [4.752, 9.909, 23.344], [3.009, 2.333, 13.792], [4.752, 8.541, 21.874], [8.184, 0.824, 19.027], [2.997, 4.706, 21.394], [6.501, 7.425, 21.585], [10.004, 4.706, 21.397], [10.0, 5.955, 22.982], [2.999, 2.177, 21.588], [8.317, 2.44, 17.674], [4.748, 4.66, 23.344], [1.254, 9.906, 23.346], [4.778, 8.434, 15.677], [10.0, 7.425, 21.589], [4.724, 9.022, 19.679], [1.253, 4.659, 23.356], [1.25, 1.848, 23.406], [8.251, 1.852, 23.405], [8.365, 3.678, 15.724], [8.247, 7.104, 23.403], [6.508, 4.704, 21.396], [4.752, 1.85, 23.398], [4.803, 6.028, 19.516], [4.751, 3.291, 21.873], [6.508, 9.954, 21.39], [6.125, 10.184, 16.069], [1.25, 8.54, 21.871], [1.25, 7.102, 23.403], [8.252, 8.542, 21.872], [1.248, 7.543, 17.918], [8.309, 6.096, 19.435], [9.978, 8.729, 17.927], [9.989, 3.6, 17.817], [2.905, 3.803, 17.631], [10.001, 11.202, 22.977], [2.821, 10.159, 19.239], [1.352, 10.693, 15.42], [4.99, 3.298, 15.693], [3.003, 7.426, 21.589], [6.503, 0.706, 22.976], [10.003, 9.955, 21.39], [8.273, 3.517, 19.725], [6.529, 4.921, 19.327], [8.403, 7.192, 15.684], [1.25, 3.293, 21.88], [8.253, 3.295, 21.878], [3.0, 11.202, 22.975], [8.256, 4.66, 23.355], [5.541, 10.986, 17.984], [10.102, 6.196, 17.573], [3.0, 5.954, 22.98], [6.504, 2.176, 21.586], [1.031, 0.824, 19.412], [4.753, 7.102, 23.406], [8.254, 9.909, 23.347], [2.993, 5.009, 19.293], [3.0, 9.954, 21.389], [1.196, 6.098, 19.552], [7.178, 9.363, 14.603], [3.164, 10.175, 13.319], [3.001, 4.136, 15.271], [4.433, 5.916, 15.54], [6.428, 4.857, 15.822], [4.774, 3.495, 19.715], [10.198, 4.844, 15.778], [7.342, 1.278, 16.177], [3.035, 8.155, 11.64], [1.149, 2.988, 15.976], [7.628, 2.283, 14.104], [2.416, 6.016, 11.828], [4.732, 7.512, 17.878], [1.034, 4.588, 14.119], [2.981, 1.223, 18.03], [0.779, 2.574, 13.492], [6.815, 8.866, 17.566], [9.496, 9.551, 15.61], [2.873, 9.061, 17.541], [4.722, 2.463, 17.664]]}, "notes_on_the_results": {"known_limit": "Where our DFT code holds a lanthanide's 4f shell in the core, it uses pslibrary's PAW files with an added f projector. That projector was set by agreement with VASP, so a repeat in VASP isn't wholly independent. "}, "run_times": ["melt and quench of 2 cells with the learned potential PET-MAD, 64 runs (164 atoms): 2,499 to 4,549 s each on 4 vCPUs (AMD EPYC, Intel Xeon).", "r²SCAN relaxation in our DFT code, 127 runs (164 atoms): 147 to 1,082 s each on 16 vCPUs (AMD EPYC, Intel Xeon).", "HSE06 single point in our DFT code, 4 runs (164 atoms): 562 to 1,181 s each on 16 vCPUs (AMD EPYC, Intel Xeon)."]}